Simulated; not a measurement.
{"formula": "Ba2Pt4Ga3Sn", "space_group": "P-4m2", "property": "Bader charges", "method": {"name": "r²SCAN, with Bader's analysis of the density", "program": "our DFT code", "known_error": "In our tests on over 100 crystals, our DFT code's and VASP's mean charges of an element differed by 0.01 e in the median, and by about 0.3 e at most, in perchlorates, where our DFT code's match a calculation with all the electrons."}, "notes": ["Sites are numbered by element in the order of the structure's list, and are given only where an element's atoms differ by 0.05 e or more.", "A Bader charge is not an oxidation state: in a salt it's usually smaller, and in an alloy it also counts how the atoms share the space.", "Our own script averages the atoms' charges, and gives any maximum of the density on a bond between two like atoms of a non-metal or metalloid to those atoms.", "Electrons between the atoms, as in an electride, count as an atom's unless the density has a maximum there.", "The values leave out spin–orbit coupling."], "values": {"mean_charges_e": {"Ba": 1.31, "Pt": -1.15, "Ga": 0.48, "Sn": 0.53}, "charges_of_unlike_sites_e": {"Pt1": -0.96, "Pt2": -0.96, "Pt3": -1.34, "Ga1": 0.42, "Ga2": 0.51}, "mean_basin_volumes_Å3": {"Ba": 24.1, "Pt": 25.8, "Ga": 15.4, "Sn": 20.3}}, "structure": {"cell": {"a": 4.582, "c": 10.373}, "sites": [["Ba", "2g", 0, 0.5, 0.2397], ["Pt", "1a", 0, 0, 0], ["Pt", "1b", 0.5, 0.5, 0], ["Pt", "2g", 0, 0.5, 0.6337], ["Ga", "1c", 0.5, 0.5, 0.5], ["Ga", "2g", 0, 0.5, 0.8851], ["Sn", "1d", 0, 0, 0.5]], "relaxed_in": "r²SCAN", "starting_structure": "a calculated one from the Alexandria database"}, "ground_state": {"method": "r²SCAN", "program": "our DFT code", "energy_above_hull_meV_per_atom": 48, "magnetic_order": "none"}, "run_times": {"this_property": ["Our DFT code, r²SCAN single point with Bader charges (10 atoms, 384 k-points): 46 s on 4 vCPUs (AMD EPYC)."]}}